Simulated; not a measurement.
{"formula": "Mg(VO)2(PO4)2", "space_group": "C2", "property": "a calculation that gave no result", "of": {"calculation": "magnetocrystalline anisotropy", "settings": {"functional": "r2SCAN", "self-consistent": false}}, "method": {"name": "magnetocrystalline anisotropy, for the crystal as relaxed in r²SCAN+U (U = 1 eV on V)", "program": "dft"}, "notes": ["The remaining notes are on the crystal's structure and ground state.", "r²SCAN+U can choose the wrong magnetic order, or give one to a crystal that really has none.", "A U can give moments to a compound with one d electron that really has none, as it does the metal SrVO₃, and VO₂, whose ions really pair."], "caution": "The crystal's structure or ground state is in some doubt; see the notes after the results.", "structure": {"cell": {"a": 9.454, "b": 6.238, "c": 6.298, "beta": 94.77}, "sites": [["Mg", "2a", 0, 0, 0], ["V", "4c", 0.2053, 0.7118, 0.7548], ["P", "4c", 0.2445, 0.224, 0.7465], ["O", "4c", 0.1266, 0.1958, 0.1913], ["O", "4c", 0.1438, 0.7368, 0.0571], ["O", "4c", 0.1455, 0.4172, 0.7476], ["O", "4c", 0.15, 0.0219, 0.7655], ["O", "4c", 0.1704, 0.7151, 0.4477]], "relaxed_in": "r²SCAN+U (U = 1 eV on V)", "starting_structure": "a calculated one from the Materials Project"}, "ground_state": {"method": "r²SCAN+U", "program": "dft", "energy_above_hull_meV_per_atom": 60, "magnetic_order": "ferromagnetic", "kind_of_order_is_decided_in_this_method": false}, "notes_on_the_results": {"notes": ["The anisotropy is not settled, since second variation couldn't be solved, and self-consistent runs alone aren't made for an order of so low a symmetry. The finest k-mesh has 48 points, with a smearing of 0.05 eV.", "The remaining notes are on the crystal's structure and ground state.", "The crystal lies 60 meV per atom above another structure of this formula, one built by analogy with a form of NiV₂P₂O₁₀, in space group P2_1/c.", "The magnetic order is undecided, since the lowest states are too close to rank with confidence.", "The gap depends on the order: in r²SCAN+U and on the same k-points, another state, with opposed spins and no net moment, has a gap that is 0.07 eV wider."]}, "run_times": {"this_calculation": ["r²SCAN single point with force-theorem magnetic anisotropy, stopped by an error (15 atoms, 48 k-points, spin-polarised): 17 s on 16 vCPUs (AMD EPYC).", "r²SCAN single point (15 atoms, 48 k-points, spin-polarised): 26 s on 4 vCPUs (AMD EPYC).", "pymatgen, Ewald sums of magnetic dipoles: 2 s on 4 vCPUs (Intel Xeon).", "Together these used 6.4 vCPU-minutes."]}}